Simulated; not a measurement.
{"formula": "BaAg2SnSe3S", "space_group": "P1", "property": "lattice thermal conductivity", "of": {"temperature_K": 300}, "method": {"name": "the phonons' Boltzmann equation with three-phonon, four-phonon and isotope scattering, and wave-like tunnelling between branches, on forces from r²SCAN+rVV10", "program": "The DFT code, phono3py 4.13 and FourPhonon 1.3, with our own scripts for the force constants", "known_error": "In our tests near 300 K, some in PBEsol, crystals that were too anharmonic for this method or had imaginary modes came out at 0.3 to 4 times the measured value."}, "notes": ["Se and S are ordered here on sites with like surroundings, over which a real sample may mix them at random. The conductivity is the ordered model's. Scattering by disorder is left out, so the disordered alloy's may be several times lower, above all where it mixes unlike masses.", "An element's sites are numbered in the order in which the structure lists them.", "Wavevectors q are in the reciprocal axes of the conventional cell.", "The values leave out spin–orbit coupling.", "The remaining notes are on the crystal's structure and ground state.", "r²SCAN+rVV10 puts Cu's and Ag's filled d levels too high, so such a compound's gap is typically 0.6 to 1.1 eV too narrow, and can close."], "caution": "Some of these results are doubtful; see the notes after them.", "structure": {"cell": {"a": 6.548, "b": 6.554, "c": 6.588, "alpha": 114.93, "beta": 111.56, "gamma": 101.66}, "sites": [["Ag", "1a", 0, 0, 0], ["Ag", "1a", 0.3433, 0.345, 0.9649], ["Ba", "1a", 0.679, 0.1716, 0.4743], ["Sn", "1a", 0.172, 0.6846, 0.4747], ["Se", "1a", 0.2008, 0.7072, 0.8784], ["Se", "1a", 0.5437, 0.6413, 0.4636], ["Se", "1a", 0.8009, 0.3023, 0.0711], ["S", "1a", 0.156, 0.0539, 0.4882]], "relaxed_in": "r²SCAN+rVV10", "starting_structure": "a calculated one from the Open Quantum Materials Database"}, "values": {"conductivity_W_per_m_K": null}, "ground_state": {"method": "r²SCAN+rVV10", "program": "dft", "energy_above_hull_meV_per_atom": 4, "magnetic_order": "none"}, "notes_on_the_results": {"notes": ["The conductivity isn't settled, since at 300 K the calculated widths of its phonons are on average 8.6% of their frequencies, and we trust this perturbation theory only up to 8%. Without four-phonon scattering, whose calculated rates are unsure once they are so high, the mean width would be 4.1%. The fitted force constants give no imaginary phonon.", "The solution itself came to 0.48 W/(m K), as a mean over directions. That and the figures below may be far off, and count as no values. In our tests, crystals that were too anharmonic mostly came out at 0.4 to 0.9 times their measured conductivities, but CuI at 4 times. The force constants were fitted to the forces in 296 randomly displaced supercells, with Born charges found by perturbation theory with r²SCAN.", "By direction, the solution came to 0.44 W/(m K) along a, 0.48 along b and 0.48 along c, and its principal values are 0.38, 0.44 and 0.62. The lowest lies 31° from the normal to b and c.", "The heat capacity is 1.47 MJ/(m³ K). In displacements as large as classical thermal motion's, the cubic forces are 23% of the harmonic ones. The strongest bonds set that figure, which says little of a loosely held atom. Over all the modes, most of which carry little heat, the phonons' widths are on average 8.6% of their frequencies, and would be 4.1% without four-phonon scattering. Four-phonon collisions make 28% of the scattering of those that carry the heat.", "Half of the heat is carried by phonons below 22 cm⁻¹, and nine tenths below 95, in a spectrum that reaches 349 and whose widest gap runs from 254 to 336. Half is carried by free paths of over 11 nm, in modes that hold 0.52% of the heat capacity. Half is carried by phonons that are faster than 1.4 km/s, and half by those that live longer than 7.3 ps. These medians follow whichever modes still carry the heat, so more scattering can raise them.", "By frequency, in steps of 20 cm⁻¹ from zero, the shares of the heat are 45, 24, 12, 4, 6, 2, 2 and 1%, with 4% above 160. By branch, counted from the lowest at each wavevector, the first 6 carry 22, 28, 18, 3, 5 and 3%, and the other 18 together 21%.", "These are the 8 modes with the largest shares of the heat on this mesh of 1,331 wavevectors, each with its number of equivalent wavevectors, its frequency, speed and lifetime, and their joint share: branch 3 at q = (0, 1/11, 0), ×2, 19 cm⁻¹, 3.5 km/s, 17 ps, 3.2%; branch 3 at q = (1/11, 0, −1/11), ×2, 19 cm⁻¹, 3.5 km/s, 17 ps, 3.2%; branch 2 at q = (0, 0, 1/11), ×2, 10 cm⁻¹, 1.7 km/s, 50 ps, 2.2%; branch 3 at q = (1/11, −1/11, 0), ×2, 21 cm⁻¹, 3.6 km/s, 10 ps, 2.0%; branch 2 at q = (1/11, −1/11, 0), ×2, 10 cm⁻¹, 1.6 km/s, 46 ps, 1.8%; branch 3 at q = (0, 0, 1/11), ×2, 21 cm⁻¹, 3.5 km/s, 8.9 ps, 1.7%; branch 2 at q = (1/11, 0, 0), ×2, 9 cm⁻¹, 1.8 km/s, 30 ps, 1.4%; branch 1 at q = (1/11, 0, −1/11), ×2, 9 cm⁻¹, 1.6 km/s, 34 ps, 1.4%. The modes nearest Γ also stand for the longer waves that the mesh misses, so their shares, and those of the lowest frequencies, depend on the mesh. The four-phonon rates are sampled at random, so the lifetime and share of a mode that is scattered mostly that way can be far off.", "It would be 38% higher without four-phonon scattering, 1% higher with one isotope of each element, and the same by relaxation times, which treat every collision as resisting the flow. Tunnelling between modes gives 30% of it, or 0.14 W/(m K), which is left out of the shares of the heat above. Our own correction for the longest sound waves, which phono3py's mesh samples poorly, gives 11% of the conductivity. In grains of 100 nm, whose walls scatter every phonon, it is 0.42 W/(m K), or 88% as much. That includes 0.15 W/(m K) of tunnelling, which was calculated again with the walls' scattering added to the modes' widths. Of the heat in those grains, tunnelling aside, half is carried below 26 cm⁻¹ and nine tenths below 104, and the lowest three branches carry 63%. With tunnelling, the conductivity within such a grain is 0.39 W/(m K) along a, 0.42 along b and 0.42 along c. Tunnelling isn't calculated again for the mean values without four-phonon scattering and with one isotope of each element, but is held at 0.14 W/(m K).", "By the fitted force constants, the lowest optical mode at Γ is 36 cm⁻¹, with 55% of its kinetic energy on Ag (47% on Ag1), 26% on Ba and 17% on Se; and the lowest mode of the waves that double the cell, at q = (1/2, 1/2, 0), is 29 cm⁻¹, with 56% of its kinetic energy on Ag (37% on Ag1 and 19% on Ag2) and 31% on Se (13% on Se1 and 11% on Se3). Under 40 cm⁻¹ the fit can be off by tens of cm⁻¹, and can hide a weak instability. A mode can be low because its atoms are heavy, so these shares needn't show which atom is held most loosely.", "At 300 K its phonons are strongly damped. Heat then also shifts their frequencies, which is left out, and can change the value by a third or more.", "A separate calculation of its harmonic spectrum, by frozen waves, found no imaginary mode at its own wavevectors."]}, "run_times": {"this_property": ["Drawing of randomly displaced supercells: 2 s on 4 vCPUs (AMD EPYC).", "r²SCAN+rVV10 single point, 300 runs: from 12 s (24 atoms, 24 k-points) to 92 s (40 atoms, 72 k-points) on 16 vCPUs, summing to 2.0 h.", "r²SCAN DFPT permittivity and Born charges with their ground state (8 atoms, 6×6×6 k-mesh, further k-points of its own for the field's response): 2.2 min on 16 vCPUs (AMD EPYC).", "phono3py and FourPhonon, phonon Boltzmann transport with three-phonon scattering and randomly sampled four-phonon processes, after a fit of force constants to given forces (8 atoms, 1,331 three-phonon q-points): 13 min on 16 vCPUs (AMD EPYC).", "Together these used 36 vCPU-hours."]}}